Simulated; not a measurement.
{"formula": "SrSiN2", "space_group": "P2_1/c", "property": "point defect", "of": {"defect": "S on N's site", "site": ["N", "4e", 0.2932, 0.0899, 0.9162]}, "method": {"name": "HSE06 supercell at one k-point, with the atoms held where r²SCAN left them after a search in PBEsol, and corrected for its size", "program": "VASP 6.6.1, with our DFT code for the band gap and the permittivities, and pydefect 0.10.1 for the correction", "known_error": "Twenty donors' levels were 0.13 eV from measured ones on average, but the eight deeper than 0.1 eV were 0.3 off and the worst 1.2."}, "notes": ["Only the nearest neighbours are listed, so longer bonds may be left out.", "The remaining notes are on the crystal's structure and ground state.", "The gap in r²SCAN is typically 20 to 30% too narrow, by our tests."], "caution": "Some of these results are doubtful; see the notes after them.", "values": {"host_band_gap_eV": 4.08, "stable_charges": [1, 0, -1, -3], "further_charges_may_be_stable": true, "transition_levels": [{"charges": "+1/0", "above_valence_band_eV": 3.15, "below_conduction_band_eV": 0.92}, {"charges": "0/-1", "above_valence_band_eV": 3.84, "below_conduction_band_eV": 0.24}, {"charges": "-1/-3", "above_valence_band_eV": 3.89, "below_conduction_band_eV": 0.18}]}, "structure": {"cell": {"a": 5.995, "b": 7.273, "c": 5.509, "beta": 113.49}, "sites": [["Sr", "4e", 0.1617, 0.0707, 0.3241], ["Si", "4e", 0.3926, 0.6413, 0.4343], ["N", "4e", 0.2819, 0.7274, 0.1188], ["N", "4e", 0.2932, 0.0899, 0.9162]], "relaxed_in": "r²SCAN", "starting_structure": "a measured one from the Crystallography Open Database"}, "ground_state": {"method": "r²SCAN", "program": "our DFT code", "energy_above_hull_meV_per_atom": 0, "magnetic_order": "none"}, "notes_on_the_results": {"notes": ["Charges from +1 to −3 were calculated, in a supercell of 64 atoms whose images lie 9.6 Å apart. There, at one mean-value k-point, away from Γ, VASP relaxed 16 defect structures with PBEsol, and then, with r²SCAN, the best at each charge that the defect held. A relaxation stops, often at its first step in the second functional, once it is predicted to gain under 4 meV more in the first or 8 meV in the second, and that gain is counted. One that runs out of steps may have up to 50 meV left. The size correction (after Kumagai and Oba) uses a static permittivity of 13.7 to 16.0 by axis. Of two sites it is on the one that is lowest at a charge of +1, by 0.36 eV in PBEsol. Its other charges were started only there, and on another site its levels may differ.", "VASP then ran HSE06 on five of the defect's structures and on the perfect cell, with the atoms held. Those are the states that were stable in r²SCAN or might become so, and the hybrid hasn't tested any other charge. The valence-band top is the perfect cell's highest level, moved by r²SCAN's step from its k-point to the true top, and the gap of 4.1 eV is HSE06's by our DFT code.", "As the Fermi level rises through the gap, the defect's charge goes from +1 to 0, then −1, then −3. (+1/0) lies 3.15 eV above the valence-band top and 0.92 eV below the conduction-band bottom. (0/−1) lies 3.84 eV above the valence-band top and 0.24 eV below the conduction-band bottom. (−1/−3) lies 3.89 eV above the valence-band top and 0.18 eV below the conduction-band bottom. It takes more than one electron at once, but there the charge −2 lies 0.08 eV higher, so near that a negative U isn't shown.", "Counting from the valence-band top, the study from r²SCAN's energies, in the same gap, has (+1/0) at 3.12 eV; (0/−3) at 3.95 eV.", "At a charge of +1, it has 2 Si at 2.20 Å and 4 Sr at 2.70 to 3.06 Å, where N had 2 Si at 1.77 Å and 4 Sr at 2.58 to 3.04 Å, and lies 0.3 Å off the site. At a charge of 0, with one unpaired electron and 75% of the atoms' spin on one Si, one Sr and two N, it has 2 Si at 2.12 to 2.65 Å and 4 Sr at 2.63 to 3.00 Å, where N had 2 Si at 1.77 Å and 4 Sr at 2.58 to 3.04 Å, and lies 0.4 Å off the site. At a charge of −1, it has 2 Si at 2.10 to 2.81 Å and 4 Sr at 2.66 to 2.96 Å, where N had 2 Si at 1.77 Å and 4 Sr at 2.58 to 3.04 Å, and lies 0.7 Å off the site. At a charge of −3, it has 1 Si at 2.10 Å and 4 Sr at 2.70 to 2.89 Å, where N had 2 Si at 1.77 Å and 4 Sr at 2.58 to 3.04 Å (of which 1 Si is now 2.93 Å away), and lies 0.8 Å off the site, and 2 N atoms have moved 0.7 to 0.9 Å off their sites.", "That near the conduction-band bottom, and at so high a charge, (−1/−3) may not lie in the gap at all, given the error of the correction for the cell's size.", "In the study in r²SCAN, the last electron at a charge of −1 and −3 is bound hardly more deeply, if at all, than one that traps itself in the perfect crystal, which gains perhaps 0.21 eV with its self-interaction avoided. So it may belong or pass to the host, and those charges may not be stable. HSE06 often makes so wide a gap too narrow, by a few tenths of an eV or, in the widest, by over 2 eV, so levels may lie further from one edge or both than is given, and one just inside the true gap may be missed."]}, "run_times": {"this_property": ["Our DFT code, r²SCAN single point (16 atoms, 48 k-points): 7 s on 4 vCPUs (AMD EPYC).", "Our DFT code, HSE06 single point with band energies (16 atoms, 24 k-points, bands at 3 k-points): 47 s on 16 vCPUs (AMD EPYC).", "Our DFT code, r²SCAN single point with band energies (16 atoms, 90 k-points, bands at 4 k-points): 13 s on 4 vCPUs (AMD EPYC).", "Our DFT code, r²SCAN DFPT Γ-point phonons, permittivity and Born charges with their ground state (16 atoms, 48 k-points, further k-points of its own for the field's response): 28 s on 16 vCPUs (AMD EPYC).", "pydefect, finite-size charge corrections, 21 runs: 2 to 3 s each on 4 vCPUs, summing to 45 s.", "Its runs, timed or not, include those on the perfect crystal, and the semilocal search for the defect's structures."]}}